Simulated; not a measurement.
{"material": "KSbO₃/BaTiO₃ on KSbO₃(001)", "family": "junctions of perovskite oxides", "design": {"substrate": "KSbO3", "face": "001", "first": "KSbO3", "second": "BaTiO3"}, "method": "PAW at 520 eV. Each layer is relaxed in r²SCAN as a strained bulk crystal. Its band edges are those of a dielectric-dependent hybrid, which is PBE0 with its share of exact exchange set once to the inverse of the layer's electronic permittivity in r²SCAN. r²SCAN adds the shifts from a finer k-mesh and from spin–orbit coupling. The potentials at the atoms of an r²SCAN superlattice line up the two layers, whose middles are held while the interfaces relax, and the barriers are the mean of its two interfaces'.", "check_against_measurements": {"summary": "The barrier for holes was compared with five measured junctions (Schafranek et al., 2011; Treske et al., 2015; Baniecki et al., 2017; Kim et al., 2019; Hoffmann et al., 2026), which are too few for a verdict. Two of the five are photoemission values that their authors think 0.3 and 0.4 eV too small, and two more junctions were left out since laboratories disagree. Its mean error was 0.58 eV in a value, more than the measured values' mean size of 0.34 eV, and 0.43 eV in a change between two junctions, which beats predicting no change (0.73 eV) only through one of the five. Two barriers calculated as 1.1 eV were measured as 0.16 and 0.30 eV, and one calculated as −0.54 eV as 0.15 eV. HSE06, which hadn't been chosen beforehand, did better on the same five, with 0.37 eV in a value and 0.16 eV in a change. The barrier for electrons did worse than predicting no change, with a mean error of 1.2 eV on six junctions, whose values were derived from valence offsets and gaps, or from tunnelling fits that their authors call underestimates (Kim et al., 2017 and 2019; Cho et al., 2021). Alloys and the gaps are unchecked.", "properties": {"barrier for holes": {"bar": "missed, with too few cases, an error in a change of 0.43 eV, against a bar of 0.35 and 0.73 for predicting no change, and an error in a value of 0.58 eV, against a bar of 0.17", "least_change_taken_as_resolved": "0.75 eV"}}, "failed": {"barrier for electrons": "an error in a change of 0.83 eV, against a bar of 0.13 and 0.27 for predicting no change"}}, "no_result": "A layer has next to no gap in r²SCAN, so it has no permittivity to set the hybrid by.", "run_times": ["r²SCAN relaxation of a strained layer in the DFT code, 4 runs (20 atoms): 18 to 32 s each on 16 vCPUs (AMD EPYC).", "r²SCAN bands and permittivity of a strained layer in the DFT code, with no result: 6 s on 16 vCPUs (AMD EPYC).", "r²SCAN bands and permittivity of a strained layer in the DFT code (20 atoms): 39 s on 16 vCPUs (AMD EPYC).", "r²SCAN relaxation of the superlattice (120 atoms): 238 s on 16 vCPUs (AMD EPYC)."]}